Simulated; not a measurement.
{"formula": "CdCr2Se4", "space_group": "Fd-3m", "property": "sound speeds, the Debye temperature, and rough estimates of the thermal conductivity", "method": {"name": "Christoffel's equation for sound, starting from the crystal as relaxed in r²SCAN", "program": "VASP 6.6.1", "run_in": "r²SCAN", "by_quantity": ["Debye temperature, longitudinal speed of sound, transverse speed of sound: r²SCAN, from the elastic constants"], "in_general": "The elastic constants, from strained cells in the ground state's own method, give the speeds and the Debye temperature. Cahill's model gives the conductivity of a glass, and Slack's formula a rough one for the crystal, with no scattering calculated and the anharmonicity guessed from Poisson's ratio. In our test on 51 measured crystals, with r²SCAN's elastic constants, Slack's was typically off by a factor of 2.6, either way. The ground state's own program gives the stresses. Our own scripts fit the elastic constants to them, and apply the published formulas."}, "structure": {"origin_choice": 2, "cell": {"a": 10.806}, "sites": [["Cd", "8a", 0.125, 0.125, 0.125], ["Cr", "16d", 0.5, 0.5, 0.5], ["Se", "32e", 0.2645, 0.2645, 0.2645]], "relaxed_in": "r²SCAN", "starting_structure": "a measured one from the Crystallography Open Database"}, "values": {"longitudinal_sound_speed_of_a_polycrystal_in_km/s": 4.45, "shear_sound_speed_of_a_polycrystal_in_km/s": 2.24, "Debye_mean_of_the_sound_speeds_in_km/s": 2.49, "highest_sound_speed_in_any_direction_in_km/s": 4.7, "lowest_sound_speed_in_any_direction_in_km/s": 1.8, "acoustic_impedance_of_a_polycrystal_in_MRayl": 24.9, "Debye_temperature_from_the_elastic_constants_in_K": 263, "least_lattice_thermal_conductivity_at_300_K_by_Cahill's_model_in_W/(m_K)": 0.59, "lattice_thermal_conductivity_at_300_K_by_Slack's_formula_in_W/(m_K)": 1.7}, "notes_on_the_results": {"notes": ["Sound, from the elastic constants by VASP's r²SCAN: in a polycrystal 4.45 km/s lengthwise and 2.24 in shear, from a bulk modulus of 73.6 GPa, a shear modulus of 28.1 GPa and a density of 5.60 g/cm³. Its acoustic impedance is 24.9 MRayl.", "The three waves' speeds in km/s are 4.18, 2.59 and 2.59 along a. Over all directions they range from 1.80 to 4.70.", "Debye temperature: 263 K, from a mean speed of 2.49 km/s, which is over the single crystal's directions and weights the slowest waves most.", "Cahill's model gives 0.59 W/(m K) at 300 K for the conductivity that its lattice would have as a glass, which is roughly the least that it could have.", "Slack's formula gives 1.7 W/(m K) at 300 K, for 14 atoms in the primitive cell and a Grüneisen parameter of 1.98, which is only guessed from Poisson's ratio, 0.33. No scattering of phonons was calculated."]}, "run_times": {"this_calculation": ["The learned potential PET-OMat, finite-difference Hessian to precondition DFT's relaxation, 3 runs (14 atoms): 11 to 12 s each on 4 vCPUs (AMD EPYC), summing to 34 s.", "VASP, r²SCAN relaxation in a fixed cell for the elastic constants, 2 runs (14 atoms, 6×6×6 k-mesh, spin-polarised, 3 steps): 18 to 21 min each on 32 vCPUs.", "VASP, r²SCAN relaxation in a fixed cell for the elastic constants (14 atoms, 6×6×6 k-mesh, spin-polarised, 2 steps): 11 min on 16 vCPUs (Intel Xeon).", "Together these used 24 vCPU-hours."]}}